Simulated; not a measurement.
{"formula": "BiAuCl4", "space_group": "C2/c", "property": "relaxed structure and formation energy", "method": {"name": "r²SCAN+rVV10", "program": "dft", "known_error": "On layered crystals in our tests, it missed measured formation enthalpies by 0.08 eV per atom and volumes by 1.9% on average. Its competing phases and elements may have used any of our builds. Put on one zero, their energies agreed within 0.13 meV per atom in nine of ten, but about one magnetic run in fifty ended in another state."}, "notes": ["The values with spin–orbit coupling rest on a further run, with no atom moved. All the others leave it out. In our tests on four compounds of Pb, formation energies lay 0.12 eV per atom below measured enthalpies on average without the coupling, and 0.03 below with it.", "The hull is built from a list of measured and predicted phases of these elements, in the same method. Most of those were relaxed by a learned potential and then loosely by DFT, which in a few left the potential's cell as it was.", "In our tests the cohesive energies of 22 transition metals missed by 0.4 eV per atom on average, and a compound carries its elements' errors in proportion.", "Without spin–orbit coupling, which lowers free atoms of Tl, Pb, Bi and Po, the cohesive energy is too high.", "A label such as Cl1 counts that element's sites, in the structure's order.", "The formation energy is relative to rhombohedral Bi, fcc Au and Cl₂ molecules.", "Without spin–orbit coupling, the gap in r²SCAN+rVV10 of a compound of Pb, Bi or Po can be far wider than the real one, as it is in PbTe and Bi₂Te₃.", "With spin–orbit coupling a gap in r²SCAN+rVV10 is usually too narrow, so it needn't be nearer the real one than the gap without."], "caution": "Some of these results are doubtful; see the notes after them.", "values": {"formation_energy_eV_per_atom": -0.855, "energy_above_hull_meV_per_atom": 82, "cohesive_energy_eV_per_atom": 2.79, "band_gap_eV": 2.77, "gap_is_direct": false, "least_direct_gap_eV": 2.89, "density_g_per_cm3": 5.39, "volume_Å3_per_atom": 28.15, "magnetic_order": "none", "formation_energy_with_spin_orbit_eV_per_atom": -0.772, "band_gap_with_spin_orbit_eV": 1.75, "least_direct_gap_with_spin_orbit_eV": 1.84, "dimensions_of_bonding": 2, "is_polar": false, "nearest_neighbours_Å": {"Au–Cl": 2.28, "Bi–Cl": 2.7}, "neighbours": {"Bi": "6 Cl (2 at 2.70, 2 at 2.74 and 2 at 2.76 Å) [BiCl₆ octahedron, angles 79 to 99°]", "Au": "2 Cl at 2.28 Å (170° apart)", "Cl1": "2 Bi at 2.74 and 2.76 Å (97° apart)", "Cl2": "1 Au at 2.28 Å and 1 Bi at 2.70 Å (Au–Cl–Bi 123°)"}, "shortest_distances_of_other_pairs_Å": {"Au–Au": 3.78}, "lowest_mixture_of_other_formulas": [{"formula": "BiCl3", "space_group": "Cmc2_1", "share_of_atoms": 0.444, "formation_energy_eV_per_atom": -1.23, "structure_is_from": "our own calculations"}, {"formula": "BiAuCl6", "space_group": "P-1", "share_of_atoms": 0.444, "formation_energy_eV_per_atom": -0.878, "structure_is_from": "the Materials Project"}, {"formula": "Au", "share_of_atoms": 0.111}], "energy_above_that_mixture_meV_per_atom": 82}, "structure": {"cell": {"a": 7.9, "b": 15.299, "c": 7.417, "beta": 131.09}, "sites": [["Bi", "4e", 0, 0.0589, 0.25], ["Au", "4e", 0, 0.6828, 0.25], ["Cl", "8f", 0.2558, 0.0587, 0.7363], ["Cl", "8f", 0.2411, 0.1954, 0.2935]], "relaxed_in": "r²SCAN+rVV10", "before_relaxation": {"source": "a calculated one from the Alexandria database", "space_group": "C2/c", "cell": {"a": 7.992, "b": 18.062, "c": 7.118, "beta": 123.38}, "sites": [["Bi", "4e", 0, 0.0592, 0.25], ["Au", "4e", 0, 0.667, 0.25], ["Cl", "8f", 0.2291, 0.0457, 0.7119], ["Cl", "8f", 0.2288, 0.1783, 0.2785]]}}, "notes_on_the_results": {"notes": ["DFT reaches this structure both by itself and after a learned potential has taken the relaxation's first steps. No distortion of lower symmetry was looked for, except any that an order of spins or orbitals brings, so the crystal may be unstable against one.", "The crystal's relaxation moved far from the starting structure.", "Through its 6 Cl, Bi shares edges with 2 Bi. That count leaves out Au.", "The strongest bonds, judged by their lengths, form layers, and the shortest contact between those is Cl–Cl at 3.41 Å.", "Another structure of this formula, one built by analogy with a form of AuPCl₄, in space group P2_1/c, lies 1 meV per atom below the crystal, which counts as a tie, and its volume is about 2% smaller.", "No moments survive from a start with parallel spins.", "The band gap is indirect, from a point near k = (0.19, 0, −0.1) to a point near k = (0.17, 1, −0.03). The least direct gap lies at a point near k = (0.17, 1, −0.03). Here k is in the reciprocal axes of the conventional cell."]}, "run_times": {"relaxation_and_ground_state": ["The learned potential PET-MAD, first guess at the structure, which DFT may not use (12 atoms): 10 s on 4 vCPUs (AMD EPYC).", "r²SCAN+rVV10 single point, 3 runs (12 atoms): from 16 s (36 k-points, spin-polarised) to 33 s (24 k-points, spin-polarised) on 4 vCPUs (Intel Xeon), summing to 65 s.", "r²SCAN+rVV10 relaxation, 3 runs (12 atoms): from 9 s (36 k-points, 8 steps) to 13 s (120 k-points, 2 steps) on 16 vCPUs (Intel Xeon), summing to 35 s.", "r²SCAN+rVV10 relaxation (12 atoms, 20 k-points, 6 steps): 15 s on 4 vCPUs (Intel Xeon).", "r²SCAN+rVV10 single point with band energies, 3 runs (12 atoms, 36 k-points): from 6 s (bands at 30 k-points) to 10 s (bands at 42 k-points) on 16 vCPUs (Intel Xeon), summing to 25 s.", "r²SCAN+rVV10 single point with band energies (12 atoms, 36 k-points, bands at 15 k-points): 14 s on 4 vCPUs (Intel Xeon).", "r²SCAN+rVV10+SOC single point with band energies, 2 runs (12 atoms, 20 k-points): 12 s (bands at 12 k-points) and 14 s (with a search for the band edges over many further k-points) on 16 vCPUs (Intel Xeon).", "Together these used 30 vCPU-minutes."]}}